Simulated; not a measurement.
{"formula": "HfRh3B", "space_group": "Pm-3m", "property": "relaxed structure and formation energy", "method": {"name": "r²SCAN", "program": "dft", "known_error": "On alloys and other crystals with few anions or none in our tests, it missed measured formation enthalpies by 0.05 eV per atom and volumes by 1.5% on average."}, "notes": ["A learned potential took the relaxation's first steps, and DFT finished it. No distortion of lower symmetry was looked for, except any that an order of spins or orbitals brings, so the crystal may be unstable against one.", "The values with spin–orbit coupling rest on a further run, with no atom moved. All the others leave it out.", "The hull is built from a list of measured and predicted phases of these elements, in the same method. Most of those were relaxed by a learned potential and then loosely by DFT, which in a few left the potential's cell as it was.", "In our tests the cohesive energies of 22 transition metals missed by 0.4 eV per atom on average, and a compound carries its elements' errors in proportion.", "The formation energy is relative to hcp Hf, fcc Rh and α-rhombohedral B.", "Our list of phases has no other structure of this formula, so none was compared."], "caution": "Some of these results are doubtful; see the notes after them.", "structure": {"cell": {"a": 4.096}, "sites": [["Hf", "1a", 0, 0, 0], ["Rh", "3c", 0, 0.5, 0.5], ["B", "1b", 0.5, 0.5, 0.5]], "relaxed_in": "r²SCAN", "before_relaxation": {"source": "a calculated one from the Materials Project", "space_group": "Pm-3m", "cell": {"a": 4.095}, "sites": [["Hf", "1a", 0, 0, 0], ["Rh", "3c", 0, 0.5, 0.5], ["B", "1b", 0.5, 0.5, 0.5]]}}, "values": {"formation_energy_eV_per_atom": -0.817, "energy_above_hull_meV_per_atom": 43, "cohesive_energy_eV_per_atom": 6.59, "band_gap_eV": 0.0, "states_at_fermi_level_per_eV_per_atom": 0.02, "unenhanced_sommerfeld_coefficient_mJ_per_K2_per_mol_of_atoms": 0.05, "density_g_per_cm3": 12.03, "volume_Å3_per_atom": 13.75, "magnetic_order": "none", "formation_energy_with_spin_orbit_eV_per_atom": -0.815, "band_gap_with_spin_orbit_eV": 0.0, "states_at_fermi_level_with_spin_orbit_per_eV_per_atom": 0.009, "dimensions_of_bonding": 3, "is_polar": false, "nearest_neighbours_Å": {"Rh–B": 2.05, "Hf–Rh": 2.9}, "neighbours": {"Hf": "12 Rh at 2.90 Å [cuboctahedron]", "Rh": "2 B at 2.05 Å (180° apart), 4 Hf at 2.90 Å and 8 Rh at 2.90 Å", "B": "6 Rh at 2.05 Å [BRh₆ octahedron]"}, "lowest_mixture_of_other_formulas": [{"formula": "Hf2Rh6B", "space_group": "Fm-3m", "share_of_atoms": 0.8, "formation_energy_eV_per_atom": -0.913, "structure_is_by_analogy": true}, {"formula": "RhB", "space_group": "P6_3/mmc", "share_of_atoms": 0.133, "formation_energy_eV_per_atom": -0.435, "structure_is_from": "the Materials Project"}, {"formula": "HfB2", "space_group": "P6/mmm", "share_of_atoms": 0.067, "formation_energy_eV_per_atom": -1.07, "structure_is_from": "the Materials Project"}], "energy_above_that_mixture_meV_per_atom": 43}, "notes_on_the_results": {"notes": ["The states at the Fermi level are averaged over about 0.1 eV. Its bands overlap so little that this average may be what gives it most of them, so they and the Sommerfeld coefficient are only rough.", "The relaxed crystal is itself among the listed phases, one from the Materials Project, and the Materials Project or the COD lists a sample in its space group.", "No lower state came from starting with parallel spins.", "It has no gap, as the valence and conduction bands overlap, by at least 0.18 eV.", "With spin–orbit coupling any gap is at most 0.05 eV.", "Its bands, in r²SCAN, touch or overlap only slightly, and that functional can close a real gap."]}, "run_times": {"relaxation_and_ground_state": ["r²SCAN single point, 5 runs (5 atoms): from 4 s (500 k-points, light settings) to 16 s (500 k-points, spin-polarised, light settings) on 4 vCPUs (Intel Xeon), summing to 45 s.", "r²SCAN relaxation (5 atoms, 9×9×9 k-mesh, 4 steps): 11 s on 4 vCPUs (Intel Xeon).", "r²SCAN single point with band energies, 3 runs (5 atoms, 686 k-points): from 4 s (bands at 4 k-points) to 21 s (bands at 385 k-points) on 4 vCPUs (Intel Xeon), summing to 36 s.", "r²SCAN single point with density of states (5 atoms, 256 k-points, 2,048-point k-mesh for the density of states): 7 s on 4 vCPUs (Intel Xeon).", "r²SCAN+SOC single point with density of states (5 atoms, 256 k-points, 2,048-point k-mesh for the density of states): 36 s on 4 vCPUs (Intel Xeon).", "r²SCAN+SOC single point with band energies (5 atoms, 256 k-points, bands at 8 k-points): 45 s on 4 vCPUs (Intel Xeon).", "Together these used 12 vCPU-minutes."]}}